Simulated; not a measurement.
{"formula": "Ti6Ga2C", "space_group": "P4/mmm", "property": "plasma frequency and Fermi velocity", "method": {"name": "r²SCAN", "program": "The DFT code and BoltzTraP2 26.3.1", "known_error": "In our tests on 28 metals, its plasma frequencies missed the measured ones by 13% in the median and were mostly too high, most of all in the magnets Fe and FeSn, at 1.7 and 2.6 times the measured."}, "notes": ["BoltzTraP2 interpolated the bands from 648 irreducible k-points. The sums over the Fermi surface are at 300 K, without spin–orbit coupling. The plasma frequency is Drude's, unscreened. All electrons are taken to have one mean free path λ, which isn't calculated. Correlations that make electrons heavier are left out.", "These are the figures of the magnetic order that is given, and can change much with that order.", "The remaining notes are on the crystal's structure and ground state.", "r²SCAN can give a metal moments that are too large, or that the real one lacks, and can choose the wrong order."], "values": {"plasma_frequency_eV": 2.67, "rms_fermi_velocity_1e5_m_per_s": 2.45, "resistivity_times_mean_free_path_1e-16_ohm_m2": 17.6}, "structure": {"cell": {"a": 4.143, "c": 7.948}, "sites": [["Ti", "2e", 0, 0.5, 0.5], ["Ti", "2f", 0, 0.5, 0], ["Ti", "2g", 0, 0, 0.2652], ["Ga", "2h", 0.5, 0.5, 0.2514], ["C", "1a", 0, 0, 0]], "relaxed_in": "r²SCAN", "starting_structure": "a calculated one, made by putting other elements into a structure from the Materials Project or the Crystallography Open Database and relaxing it with the learned potential PET-OMat"}, "ground_state": {"method": "r²SCAN", "program": "dft", "energy_above_hull_meV_per_atom": 36, "magnetic_order": "antiferromagnetic"}, "notes_on_the_results": {"notes": ["On their own k-mesh, these sums have 0.69 states per eV and atom at the Fermi level.", "The resistivity times λ is 18.2 × 10⁻¹⁶ Ω m² in the ab plane and 16.4 along c, with a harmonic mean of 17.6."]}, "run_times": {"this_property": ["r²SCAN single point with band energies, 5 runs (9 atoms, 648 k-points, spin-polarised): from 17 s (bands at 252 k-points) to 27 s (bands at 648 k-points) on 16 vCPUs (AMD EPYC), summing to 1.8 min.", "BoltzTraP2, band interpolation and Boltzmann transport, 3 runs (9 atoms, 12 bands): from 5 s (107 irreducible k-points) to 9 s (648 irreducible k-points) on 4 vCPUs (AMD EPYC), summing to 19 s.", "Together these used 30 vCPU-minutes."]}}